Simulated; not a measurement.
{"formula": "TbOs2", "space_group": "P6_3/mmc", "property": "relaxed structure and formation energy", "method": {"name": "r²SCAN", "program": "our DFT code", "known_error": "On compounds of trivalent lanthanides with 4f in the core in our tests, it missed measured volumes by 1.5% and five formation enthalpies by 0.1 eV per atom on average. Its competing phases and elements may have used one too. Put on one zero, their energies agreed within 0.13 meV per atom in nine of ten, but about one magnetic run in fifty ended in another state."}, "notes": ["A learned potential took the relaxation's first steps, and DFT finished it. No distortion of lower symmetry was looked for, except any that an order of spins or orbitals brings, so the crystal may be unstable against one.", "The values with spin–orbit coupling rest on a further run, with no atom moved. All the others leave it out. In our tests on six compounds, our DFT code and VASP differed by 0.01 eV per atom on average in the coupling's effect on the formation energy. The coupling's change in the states at the Fermi level is from a coarse mesh of k-points, which in our tests left it up to 0.06 per eV per atom off.", "The hull is built from a list of measured and predicted phases of these elements, in the same method. Most of those were relaxed by a learned potential and then loosely by DFT, which in a few left the potential's cell as it was.", "The states at the Fermi level are averaged over about 0.1 eV.", "A label such as Os1 counts that element's sites, in the structure's order.", "The formation energy is relative to hcp Tb (taken without spin, though weak 5d moments would lower it by about 20 meV per atom) and hcp Os.", "Tb is calculated as trivalent, with its 4f electrons held in the core, so their moment and levels are left out. Its PAW file is pslibrary's, regenerated with an added f projector that was set by agreement with VASP.", "Holding 4f in the core leaves false steps in formation energy from one lanthanide to the next. The energy above the hull mostly cancels these steps. A frozen 4f shell overstates the lanthanides' contraction. In our r²SCAN tests against measured cells, insulators' volumes were typically 2% too large with Pr or Nd and 1 to 2% too small with Dy to Tm, against 0.5% too large with Y, La or Lu.", "Its values with spin–orbit coupling are our DFT code's without it, plus the changes that VASP finds in r²SCAN, since our DFT code can't add it with our PAW files that hold 4f electrons in the core."], "values": {"formation_energy_eV_per_atom": -0.339, "energy_above_hull_meV_per_atom": 0, "band_gap_eV": 0.0, "states_at_fermi_level_per_eV_per_atom": 0.99, "unenhanced_sommerfeld_coefficient_mJ_per_K2_per_mol_of_atoms": 2.33, "density_g_per_cm3": 16.68, "volume_Å3_per_atom": 17.9, "magnetic_order_without_4f_moments": "none", "formation_energy_with_spin_orbit_eV_per_atom": -0.385, "band_gap_with_spin_orbit_eV": 0.0, "states_at_fermi_level_with_spin_orbit_per_eV_per_atom": 0.94, "dimensions_of_bonding": 3, "is_polar": false, "nearest_neighbours_Å": {"Os–Os": 2.57, "Tb–Os": 3.1}, "neighbours": {"Tb": "12 Os (3 at 3.10, 6 at 3.11 and 3 at 3.18 Å) and 4 Tb (3 at 3.26 and 1 at 3.30 Å)", "Os1": "6 Os at 2.72 Å and 6 Tb at 3.10 Å [icosahedron]", "Os2": "6 Os (2 at 2.57, 2 at 2.70 and 2 at 2.72 Å) and 6 Tb (4 at 3.11 and 2 at 3.18 Å) [icosahedron]"}, "lowest_mixture_of_other_formulas": [{"formula": "Os", "share_of_atoms": 0.533}, {"formula": "Tb5Os2", "space_group": "C2/c", "share_of_atoms": 0.467, "formation_energy_eV_per_atom": -0.295, "structure_is_by_analogy": true}], "energy_above_that_mixture_meV_per_atom": -202}, "structure": {"cell": {"a": 5.268, "c": 8.936}, "sites": [["Tb", "4f", "1/3", "2/3", 0.0654], ["Os", "2a", 0, 0, 0], ["Os", "6h", 0.8292, 0.6584, 0.25]], "relaxed_in": "r²SCAN", "before_relaxation": {"source": "a calculated one from the Materials Project", "space_group": "P6_3/mmc", "cell": {"a": 5.277, "c": 8.953}, "sites": [["Tb", "4f", "1/3", "2/3", 0.0654], ["Os", "2a", 0, 0, 0], ["Os", "6h", 0.829, 0.658, 0.25]]}}, "notes_on_the_results": {"notes": ["An estimate puts this formula's other structure higher. It rests on a stored DFT result in VASP's r²SCAN+rVV10, shifted by a fit to the scale of our DFT code's r²SCAN. Only the shift depends on a structure that a learned potential relaxed. The nearest is in space group Fd-3m, and is estimated to lie about 40 meV per atom higher.", "The relaxed crystal is itself among the listed phases, one from the Materials Project, and the Materials Project or the COD lists a sample in its space group.", "No lower state came from starting with parallel or opposed spins. The first, coarse run had moments, which died in the relaxation."]}, "run_times": {"relaxation_and_ground_state": ["The learned potential PET-OMat, first guess at the structure, which DFT may not use (12 atoms): 11 s on 4 vCPUs (AMD EPYC).", "Our DFT code, r²SCAN single point, 14 runs (12 atoms): from 10 s (196 k-points, light settings) to 36 s (196 k-points, spin-polarised, light settings) on 4 vCPUs (AMD EPYC), summing to 4.8 min.", "Our DFT code, r²SCAN single point, 5 runs (spin-polarised, light settings): from 13 s (12 atoms, 196 k-points) to 28 s (24 atoms, 96 k-points) on 16 vCPUs (AMD EPYC), summing to 1.8 min.", "Our DFT code, r²SCAN relaxation, 2 runs (12 atoms, 245 k-points, spin-polarised, 7 steps): 20 to 21 s each on 16 vCPUs (AMD EPYC).", "Our DFT code, r²SCAN single point with band energies (12 atoms, 320 k-points, bands at 125 k-points): 11 s on 16 vCPUs (AMD EPYC)."]}}